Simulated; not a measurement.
{"formula": "SrPbO3", "space_group": "Pnma", "property": "the band gap in LAK, TASK, mTASK or HLE17, semilocal stand-ins for a hybrid", "method": {"name": "a meta-GGA made for gaps, starting from the crystal as relaxed in r²SCAN", "program": "VASP 6.6.1", "settings": {"functional": "mTASK"}, "run_in": "mTASK", "in_general": "Each meta-GGA is self-consistent on the ground state's structure and magnetic order, without spin–orbit coupling. Against measured gaps, our mean signed errors for s–p semiconductors and for insulators over 4.5 eV were: TASK +0.1 and −0.5 eV, mTASK +0.4 and +0.5, LAK −0.2 and −2.4, HLE17 −0.3 and −1.7, and r²SCAN −0.6 and −2.5. All were low for oxides with empty d shells, and TASK averaged −0.7 in oxides and fluorides. VASP gives the levels, and our own scripts find the band edges. Any check in GPAW calls Libxc through a wrapper of our own for LAK and HLE17, and makes some of its PAW files afresh.", "caveats": ["With Tl, Pb or Bi, mTASK's gaps lay 1.0 eV over the measured ones on average in our six tests, partly for want of spin–orbit coupling."]}, "notes": ["With Tl, Pb or Bi, mTASK's gaps lay 1.0 eV over the measured ones on average in our six tests, partly for want of spin–orbit coupling."], "values": {"band_gap_in_mTASK_in_eV": 1.07, "excess_of_the_least_direct_gap_over_the_band_gap_in_mTASK_in_eV": 0}, "structure": {"cell": {"a": 6.013, "b": 8.355, "c": 5.876}, "sites": [["Sr", "4c", 0.0491, 0.25, 0.4875], ["Pb", "4a", 0, 0, 0], ["O", "4c", 0.4639, 0.25, 0.597], ["O", "8d", 0.2045, 0.5511, 0.7016]], "relaxed_in": "r²SCAN", "starting_structure": "a measured one from the Crystallography Open Database"}, "notes_on_the_results": {"notes": ["Band gap in mTASK, by VASP, on the structure that r²SCAN gave: 1.07 eV, direct, at Γ.", "Band gap in r²SCAN itself, by our DFT code in the ground state: 1.00 eV, direct, at Γ."]}, "run_times": {"this_calculation": ["VASP, mTASK ground state and band-edge search (20 atoms, 36 k-points): 7.9 min on 16 vCPUs (AMD EPYC)."]}}